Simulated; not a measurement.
{"formula": "ErVO4", "space_group": "I4_1/amd", "property": "relaxed structure and ground state", "method": {"name": "r²SCAN", "program": "our DFT code", "in_general": "The crystal is relaxed with density functional theory in our DFT code, a plane-wave PAW code, using r²SCAN, a meta-GGA functional, with spin. DFT starts from a learned potential's guess (PET-MAD or PET-OMat) where that lies near the starting structure, and from the starting structure too where the guess goes far. A few collinear magnetic orders are tried wherever a moment survives, and the relaxation keeps the starting symmetry unless such an order lowers it. All this is at 0 K, for perfectly ordered crystals, without zero-point energy, spin–orbit coupling, a Hubbard U or long-range dispersion forces.", "caveats": ["Holding 4f in the core leaves false steps in formation energy. Beyond La's own error against measurement, our sesquioxides in plain r²SCAN are bound too weakly by 0.4 eV for each Pr, 0.25 for Nd and 0.1 for Sm, and too strongly by up to 0.1 for Tb to Er and 0.2 for Tm.", "The steps are smaller in alloys. The energy above competing phases mostly cancels these steps. A frozen 4f shell overstates the lanthanides' contraction. In our r²SCAN tests against measured cells, insulators' volumes were typically 2% too large with Pr or Nd and 1 to 2% too small with Dy to Tm, against 0.5% too large with Y, La or Lu.", "Our PAW files hold the 4f electrons of Er in the core, as those of a trivalent ion, so its 4f moments and levels are left out unless a method treats that shell by name."]}, "notes": ["Er is calculated as trivalent, with its 4f electrons held in the core, so their moment and levels are left out. Its PAW file is pslibrary's, regenerated by Quantum ESPRESSO 7.5's atomic code with an added f projector that was set by agreement with VASP.", "Holding 4f in the core leaves false steps in formation energy. Beyond La's own error against measurement, our sesquioxides in plain r²SCAN are bound too weakly by 0.4 eV for each Pr, 0.25 for Nd and 0.1 for Sm, and too strongly by up to 0.1 for Tb to Er and 0.2 for Tm. Gd's and Lu's, with 4f in the valence, are 0.15 and 0.2 too weak on that scale. The steps are smaller in alloys. The energy above competing phases mostly cancels these steps. A frozen 4f shell overstates the lanthanides' contraction. In our r²SCAN tests against measured cells, insulators' volumes were typically 2% too large with Pr or Nd and 1 to 2% too small with Dy to Tm, against 0.5% too large with Y, La or Lu."], "structure": {"origin_choice": 2, "cell": {"a": 7.06, "c": 6.233}, "sites": [["Er", "4a", 0, 0.75, 0.125], ["V", "4b", 0, 0.25, 0.375], ["O", "16h", 0, 0.0646, 0.1996]], "relaxed_in": "r²SCAN", "starting_structure": "a measured one from the Crystallography Open Database", "before_relaxation": {"space_group": "I4_1/amd", "origin_choice": 2, "cell": {"a": 7.098, "c": 6.272}, "sites": [["Er", "4a", 0, 0.75, 0.125], ["V", "4b", 0, 0.25, 0.375], ["O", "16h", 0, 0.063, 0.2]]}}, "values": {"volume_Å3_per_atom": 12.94, "density_g_per_cm3": 6.03, "band_gap_eV": 3.33, "least_direct_gap_eV": 3.33, "magnetic_order_without_4f_moments": "none"}, "measured": ["Measured at an unlisted temperature: a = 7.098 Å and c = 6.272 Å (Baglio and Sovers, Journal of Solid State Chemistry 3, 458, 1971; COD 1527109). The relaxed volume is 1.7% smaller. In the measured cell, the relaxed fractional coordinates put every atom within 0.02 Å of its measured place."], "notes_on_the_results": {"notes": ["Relaxed ErVO₄: space group I4_1/amd, 12 atoms in the primitive cell, 12.94 Å³ per atom, 6.03 g/cm³", "Neighbours: Er has 8 O (4 at 2.27 and 4 at 2.41 Å) [distorted ErO₈ triangular dodecahedron]. V has 4 O at 1.71 Å [VO₄ tetrahedron, angles 100 to 114°]. O has 1 V at 1.71 Å and 2 Er at 2.27 and 2.41 Å. The shortest Er–V distance is 3.12 Å, Er–Er 3.86 Å and V–V 3.86 Å.", "Formation energy: −3.323 eV per atom, from hcp Er (space group P6_3/mmc; taken without spin, though weak 5d moments would lower it by about 20 meV per atom), bcc V (space group Im-3m) and O₂ molecules.", "Magnetism: no moments survive from a start with parallel spins. Er's 4f moment is left out, since its 4f electrons are held in the core.", "Band gap (r²SCAN): 3.33 eV, direct, at Γ."]}, "run_times": {"this_calculation": ["The learned potential PET-OMat, first guess at the structure, which DFT may not use (12 atoms): 9 s on 4 vCPUs (AMD EPYC).", "Our DFT code, r²SCAN single point, 2 runs (12 atoms): 10 s (4×4×4 k-mesh, spin-polarised) and 10 s (256 k-points) on 4 vCPUs (AMD EPYC).", "Our DFT code, r²SCAN relaxation (12 atoms, 4×4×4 k-mesh, 6 steps): 9 s on 4 vCPUs (AMD EPYC).", "Our DFT code, r²SCAN single point with band energies, 3 runs (12 atoms, 4×4×4 k-mesh): from 6 s (bands at 9 k-points) to 10 s (bands at 60 k-points) on 4 vCPUs (AMD EPYC), summing to 23 s.", "Together these used 4.1 vCPU-minutes."]}}